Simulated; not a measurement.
{"formula": "Ca6PdIn5", "space_group": "Immm", "property": "Bader charges", "method": {"name": "r²SCAN, with Bader's analysis of the density", "program": "our DFT code", "known_error": "In our tests on over 100 crystals, our DFT code's and VASP's mean charges of an element differed by 0.01 e in the median, and by about 0.3 e at most, in perchlorates, where our DFT code's match a calculation with all the electrons."}, "notes": ["Sites are numbered by element in the order of the structure's list, and are given only where an element's atoms differ by 0.05 e or more.", "A Bader charge is not an oxidation state: in a salt it's usually smaller, and in an alloy it also counts how the atoms share the space.", "Our own script averages the atoms' charges, and gives any maximum of the density on a bond between two like atoms of a non-metal or metalloid to those atoms.", "Electrons between the atoms, as in an electride, count as an atom's unless the density has a maximum there."], "values": {"mean_charges_e": {"Ca": 1.31, "Pd": -1.64, "In": -1.25}, "charges_of_unlike_sites_e": {"In1": -1.3, "In2": -1.3, "In3": -1.16}, "mean_basin_volumes_Å3": {"Ca": 15.2, "Pd": 36.2, "In": 39.5}}, "structure": {"cell": {"a": 5.356, "b": 7.547, "c": 16.069}, "sites": [["Ca", "4g", 0, 0.2334, 0], ["Ca", "8l", 0, 0.2601, 0.3415], ["Pd", "2b", 0, 0.5, 0.5], ["In", "2c", 0.5, 0.5, 0], ["In", "4i", 0, 0, 0.1752], ["In", "4j", 0.5, 0, 0.3318]], "relaxed_in": "r²SCAN", "starting_structure": "a calculated one from the Alexandria database"}, "ground_state": {"method": "r²SCAN", "program": "our DFT code", "energy_above_hull_meV_per_atom": 44, "magnetic_order": "none"}, "run_times": {"this_property": ["Our DFT code, r²SCAN single point with Bader charges (12 atoms, 243 k-points): 40 s on 4 vCPUs (AMD EPYC)."]}}